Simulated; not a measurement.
{"title": "As in place of N, by its depth in H-covered AlN(000-1)", "sort": "surface segregation", "process": "epitaxy on AlN from the vapour, or its doping, pretreatment or contamination", "equation": "As (deep) + N (shallow) → As (shallow) + N (deep)", "surface": "H-covered AlN(000-1): the face that ends in N. Three top atoms in four bear H.", "series": [{"series": "surface segregation, as the crystal changes (dopant: As; its sublattice: anion sites; face: (000-1); cover: H; with one top atom in four uncovered)", "what_changes": "the crystal", "here": "AlN"}, {"series": "surface segregation, as the face changes (dopant: As; its sublattice: anion sites; crystal: AlN; cover: H)", "what_changes": "the face", "here": "(000-1), with one top atom in four uncovered"}, {"series": "surface segregation, as the dopant changes (its sublattice: anion sites; crystal: AlN; face: (000-1); cover: H; with one top atom in four uncovered)", "what_changes": "the dopant", "here": "As"}], "method": {"slab": "The slab has 10 atomic layers, and was built at the bulk's r²SCAN+rVV10 lattice constants. Its lowest two layers are held, as is the underside's ending of H on three dangling bonds in four and NH₃ on the fourth. The top's reconstruction and cover were chosen, and weren't tested against others. The dopant was relaxed from the lattice's sites. No other form, such as an interstitial, was searched for. For this record DFT relaxed all but the 45 held atoms of the slab's 150 (Al₆₀AsN₆₂H₂₇), in a periodic cell of 10.75 by 10.75 Å at 120° (1.00 nm²) that is 27.5 Å high. Any DFT that went into making the slab beforehand, as for its lattice constants, was done in our DFT code, another plane-wave PAW code.", "dft": "Plane-wave PAW DFT in VASP 6.6.1, with a cutoff of 500 eV, a 2×2 mesh of k-points shifted from Γ by 0.5 and 0.5 of a step, Gaussian smearing of 0.02 eV and a dipole correction. The PAW datasets are VASP's Al, As_d, H_GW and N_GW_new, whose projectors are applied in real space on slabs. Structures were converged on r²SCAN+rVV10's own forces, to 0.03 eV/Å unless a doubt says otherwise, by our optimiser, in which a learned potential only chooses the next point. Each energy is then a single point from a fresh start, with its total moment held at a whole number. Where a closed shell on a slab had orbitals that polarise easily, or a narrow gap, a start with opposed moments was tried too, and a triplet if that won, if the gap was narrow or, in r²SCAN+rVV10, if one atom had filled and empty levels close together. A molecule with a small gap was tried at other total moments. Other methods began from r²SCAN+rVV10's moments, and on a slab kept an open shell's total. The lowest state is given, and that search can miss a lower one. The values in HSE06-D3(BJ), rev-vdW-DF2 and RPBE are such single points on r²SCAN+rVV10's structures, and not those methods' own minima or saddles. RPBE has no dispersion term, so can put a state that dispersion binds, as it does a large adsorbed molecule, far too high. Short launches in RPBE start each run, seed its spins, and print the charges of r²SCAN+rVV10's orbitals, which they then hold still. Their energies and forces, of which VASP can warn, aren't used.", "search": "Each slab was relaxed by DFT from the built lattice, with no search for rebuilt forms, so a lower form may exist."}, "known_errors": ["This sort of step missed our check against measurements. Against 6 measured segregation enthalpies on Si(001) and Ge(001), r²SCAN+rVV10 was off by 0.29 eV on average (53% of their mean size), and too low in 4. On the same structures the error was 0.30 eV (53%) in HSE06-D3(BJ), 0.26 eV (47%) in rev-vdW-DF2, 0.28 eV (51%) in RPBE. Of 9 differences over 0.3 eV between those cases, r²SCAN+rVV10 had the right sign in 8, and was off by 0.39 eV (72%) on average. The references are all one laboratory's, from growth that may not have reached equilibrium, and no compound was checked. These checks, and any counts of repeated searches, are from calculations in our DFT code, another code. On our DFT code's structures for 81 cases, VASP's barriers and energies differed from that code's by a mean 0.016 eV in r²SCAN+rVV10 (1.4% of their mean size), by 0.009 eV or less in HSE06-D3(BJ) and RPBE (under 1%), and by 0.031 eV in rev-vdW-DF2 (3%). In the 38 quickest of 64 cases that were repeated whole, r²SCAN+rVV10's values differed by a median 0.013 eV (1%). But three of those searches ended with another path or site, and had values up to fourfold, or 1.5 eV, apart.", "In our DFT code, a finer k-mesh moved barriers and reaction energies by under 0.01 eV on average (under 1%), and by 0.17 eV at most.", "Segregation energies can depend more on the k-mesh than that average, where the dopant gives a carrier. A dopant can also give its carrier to the surface's own states, and its energy then needn't have levelled off by the deep reference's layer. Those tests were in our DFT code.", "Energies are electronic ones, extrapolated to no smearing, with no zero-point, thermal or entropy terms and no spin–orbit coupling. They hold for this slab and coverage, and the slab's size wasn't varied for this case."], "doubts": ["Some of these results are doubtful; see the notes after them."], "values": [{"quantity": "segregation energy to the top atomic layer (a covered site)", "definition": "The neutral slab's energy with the As atom there, less that with it in the fifth atomic layer, so it's negative where the shallower site is favoured. There is one As atom to 100 Å² of the face, so neither state is the dilute bulk's. Where a layer has several such sites, the lowest counts. In a covered site the As atom starts bonded to that site's H.", "eV": {"r²SCAN+rVV10": -1.55, "HSE06-D3(BJ)": -1.29, "rev-vdW-DF2": -1.52, "RPBE": -1.61}, "agreement": "The slab's 3 methods with dispersion agree on the sign, and span 0.26 eV, or 17% of r²SCAN+rVV10's value. RPBE, without dispersion, has the same sign as r²SCAN+rVV10."}, {"quantity": "segregation energy to the top atomic layer (a threefold site)", "definition": "As for the value before, at this site.", "eV": {"r²SCAN+rVV10": -3.1, "HSE06-D3(BJ)": -2.92, "rev-vdW-DF2": -2.99, "RPBE": -3.08}, "agreement": "The slab's 3 methods with dispersion agree on the sign, and span 0.18 eV, or 6% of r²SCAN+rVV10's value. RPBE, without dispersion, has the same sign as r²SCAN+rVV10."}, {"quantity": "segregation energy to the third atomic layer", "definition": "As for the value before, at this site.", "eV": {"r²SCAN+rVV10": -0.15, "HSE06-D3(BJ)": -0.09, "rev-vdW-DF2": -0.19, "RPBE": -0.25}, "agreement": "The slab's 3 methods with dispersion agree on the sign, and span 0.10 eV, or 67% of r²SCAN+rVV10's value. RPBE, without dispersion, has the same sign as r²SCAN+rVV10."}], "notes": ["HSE06-D3(BJ)'s exact exchange is on VASP's coarser grid (PRECFOCK = Fast). "], "states": {"about": "All of these are r²SCAN+rVV10's, unless a key names another method. An atom's number is its place in the cell, and a bonded neighbour is any atom within about 1.3 times the sum of the covalent radii, which at a saddle can be a mere contact. A slab's gap and edges are those of the whole thin slab at its k-points, surface states and underside included, so they aren't the material's own. Those points omit Γ, so they can overstate even the slab's gap, and serve only to compare states. The dipole is the whole cell's, and is positive where its positive end is on top. Bader's charges are from VASP's smooth valence density, in basins that critic2 found, and in tests lay up to 0.23 e from those of our DFT code (about 6% of Si's, and 10% of H's). ", "each": [{"state": "As in the top atomic layer (a covered site)", "formula": "Al₆₀AsN₆₂H₂₇", "forms_relaxed_by_dft": 1, "bonded_neighbours_Å": {"As5": "H149 1.51, Al19 2.44, Al15 2.44, Al18 2.60"}, "bader_charges_e": {"As5": -1.17}, "gap_eV": {"r²SCAN+rVV10": 3.54, "HSE06-D3(BJ)": 3.98}, "band_edges_from_the_vacuum_eV": {"r²SCAN+rVV10": {"highest_filled": -4.47, "lowest_empty": -0.94}, "HSE06-D3(BJ)": {"highest_filled": -4.92, "lowest_empty": -0.93}}, "dipole_e_Å": 0.88, "positions_Å": "As5 1.58 3.10 19.88; Al15 0.91 1.35 18.32; Al18 3.62 3.10 18.27; Al19 0.91 4.86 18.32; H149 3.01 3.11 20.37"}, {"state": "As in the top atomic layer (a threefold site)", "formula": "Al₆₀AsN₆₂H₂₇", "forms_relaxed_by_dft": 1, "bonded_neighbours_Å": {"As1": "Al23 2.38, Al15 2.38, Al13 2.38"}, "bader_charges_e": {"As1": -2.08}, "gap_eV": {"r²SCAN+rVV10": 3.74, "HSE06-D3(BJ)": 4.16}, "band_edges_from_the_vacuum_eV": {"r²SCAN+rVV10": {"highest_filled": -4.68, "lowest_empty": -0.94}, "HSE06-D3(BJ)": {"highest_filled": -5.04, "lowest_empty": -0.88}}, "dipole_e_Å": 0.78, "positions_Å": "As1 1.79 0.00 19.82; Al13 3.63 0.00 18.32; Al15 0.87 1.59 18.32; Al23 0.87 -1.59 18.32"}, {"state": "As in the third atomic layer", "formula": "Al₆₀AsN₆₂H₂₇", "forms_relaxed_by_dft": 1, "bonded_neighbours_Å": {"As27": "Al39 2.25, Al41 2.25, Al37 2.26, Al15 2.31"}, "bader_charges_e": {"As27": -2.19}, "gap_eV": {"r²SCAN+rVV10": 3.02, "HSE06-D3(BJ)": 3.37}, "band_edges_from_the_vacuum_eV": {"r²SCAN+rVV10": {"highest_filled": -3.78, "lowest_empty": -0.76}, "HSE06-D3(BJ)": {"highest_filled": -4.16, "lowest_empty": -0.79}}, "dipole_e_Å": 1.03, "positions_Å": "Al15 0.94 1.47 18.95; As27 0.88 1.58 16.64; Al37 1.92 -0.21 15.71; Al39 -1.15 1.56 15.68; Al41 1.92 3.33 15.68"}, {"state": "As in the fifth atomic layer", "formula": "Al₆₀AsN₆₂H₂₇", "forms_relaxed_by_dft": 2, "bonded_neighbours_Å": {"As49": "Al61 2.25, Al63 2.25, Al71 2.25, Al37 2.32"}, "bader_charges_e": {"As49": -2.2}, "gap_eV": {"r²SCAN+rVV10": 2.66, "HSE06-D3(BJ)": 2.97}, "band_edges_from_the_vacuum_eV": {"r²SCAN+rVV10": {"highest_filled": -3.32, "lowest_empty": -0.65}, "HSE06-D3(BJ)": {"highest_filled": -3.7, "lowest_empty": -0.72}}, "dipole_e_Å": 1.25, "positions_Å": "Al37 1.79 0.00 16.43; As49 1.79 0.00 14.11; Al61 3.84 0.00 13.19; Al63 0.77 1.77 13.19; Al71 0.77 -1.77 13.19"}]}, "notes_on_the_results": {"doubts": ["As DFT relaxed the state “As in the fifth atomic layer”, N1–Al37 formed.", "The slab is bonded otherwise in the state “As in the top atomic layer (a covered site)” than in “As in the fifth atomic layer” (N1–Al37 parted), so the energy between them includes that rebuilding.", "The slab is bonded otherwise in the state “As in the top atomic layer (a threefold site)” than in “As in the fifth atomic layer” (As1–Al37 parted), so the energy between them includes that rebuilding.", "The slab is bonded otherwise in the state “As in the third atomic layer” than in “As in the fifth atomic layer” (N1–Al37 parted), so the energy between them includes that rebuilding."]}, "run_times": ["r²SCAN+rVV10 relaxation in VASP, with the learned potential PET-MAD choosing the steps, 5 runs (150 atoms): 1,230 to 2,242 s each on 32 vCPUs (AMD EPYC, Intel Xeon).", "r²SCAN+rVV10 single point in VASP, after a rough start in RPBE, 5 runs (150 atoms): 374 to 6,707 s each on 32 vCPUs (AMD EPYC, Intel Xeon).", "rev-vdW-DF2 single point in VASP, after a rough start in RPBE, 4 runs (150 atoms): 277 to 1,165 s each on 16 vCPUs (AMD EPYC, Intel Xeon).", "RPBE single point in VASP, after a rough start in RPBE, 4 runs (150 atoms): 299 to 714 s each on 16 vCPUs (AMD EPYC, Intel Xeon).", "HSE06-D3(BJ) single point in VASP, after a rough start in RPBE, 4 runs (150 atoms): 2,113 to 5,514 s each on 32 vCPUs (AMD EPYC, Intel Xeon)."]}